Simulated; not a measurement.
{"material": "amorphous W₆₂B₃₈", "nominal_atomic_percent": {"B": 38.0, "W": 62.0}, "how_its_cells_were_made": "The learned potential PET-MAD-S 1.6 cooled 6 melts of about 100 atoms (starting temperature 4500 K) at 120 K/ps, with its pressure corrected to DFT's, to 45% of their starting temperature, and then to 300 K in a few ps. VASP, in r²SCAN at one k-point, without spin, then relaxed each glass's atoms and volume at 0 K. So fast a quench leaves more disorder than a real glass has, and the composition may really crystallise or unmix.", "cells": 6, "density": {"method": "The volume that VASP's r²SCAN gave after the learned potential's quench.", "known_error": "Against 31 measured amorphous metals it was 3% high on average, and its root-mean-square error in a change was 9%.", "g_per_cm3": 15.9}, "resistivity": {"method": "Calculated by the Kubo–Greenwood formula, in r²SCAN without spin, by our plane-wave PAW DFT code, at 500 eV on a shifted 3×3×3 mesh. The formula's delta function is broadened to a half-width of 0.1 eV at 1/e of its height. The cells' conductivities are averaged over the axes and then over the cells. The structure is VASP's relaxed one, with no thermal motion, so the temperature enters only by the Fermi function. Spin–orbit coupling, localisation beyond the cell, and a real sample's impurities, voids and surfaces are left out.", "known_error": "It narrowly missed our bar on 93 measured amorphous metals with under 40% of Mn, Fe and Co. It was about 10% low on average, and the root-mean-square error of the logarithm was 26% (32% among films), against 53% for one constant. By a split made afterwards, the 71 that are based on transition metals give 21% against 28%, with 83% of clearly different pairs in the right order, where our bar is 85%. All ten that measure over 300 µΩ cm came out at 0.4 to 0.7 of that. Only one of the 93 held nitrogen, and none was a boride or phosphide of an early transition metal.", "numerical_tests": "In tests on other cells, a 4×4×4 mesh moved seven resistivities by −2 to +7%. In PBEsol, 200 atoms moved three glasses' by about 1%, and raised a better conductor's by 19%. Our own sum on VASP's matrix elements agreed within 3% in three cells, in r²SCAN and PBEsol.", "cautions": ["Some of these results are doubtful; see the notes after them."], "at_300_k_microohm_cm": 172.0, "its_standard_error_over_the_cells": 7.0, "by_cell_microohm_cm": {"1": 167.0, "2": 171.0, "3": 186.0, "4": 145.0, "5": 175.0, "6": 198.0}, "at_other_broadenings_microohm_cm": {"0.05 eV": 195.0, "0.2 eV": 159.0, "0.4 eV": 151.0}, "notes_on_the_results": {"cautions": ["In cells 1, 2, 3, 5 and 6, the program found no broadening at which the conductivity is level at 300 K.", "Among the checked alloys that were calculated at 100 to 200 µΩ cm, one constant did as well as this method (22%), so a small difference from another such alloy may not be real."]}}, "thermal_conductivity": {"method": "The electrons' part is from the same Kubo–Greenwood sums, in r²SCAN without spin, by our plane-wave PAW DFT code. The vibrations' part is by the harmonic theory of Allen and Feldman, in r²SCAN without spin, by our plane-wave PAW DFT code. That relaxed the atoms of cells 1 and 2 again, and found the force constants by perturbation theory, at 500 eV and Γ with the levels smeared by 0.2 eV. They were interpolated to 4×4×4 wavevectors, and the theory's delta function was given a standard deviation of 0.6 to 0.61 meV. The structure is frozen at every temperature. Anharmonicity and the long free paths of sound waves are left out.", "known_error": "It failed our check on 17 totals from laboratories, with a root-mean-square error of the logarithm of 44%, against 42% for a guess from one resistivity for all. Without one paper's three Fe–Sn films, whose values are indirect, those are 27 and 39%. By a split made afterwards, the seven non-magnetic ones, all bulk glasses of Zr or Pd, give 9 and 15%, but are too few to judge by. The electrons' part has the resistivity's error. In five non-magnetic glasses the vibrations' part was 0.4 to 0.8 of what the measured total leaves after the Wiedemann–Franz law. Only room temperature was compared.", "total_at_300_k_w_per_m_k": 4.89, "electrons_part_at_300_k_w_per_m_k": 4.34, "their_lorenz_number_v2_per_k2": 2.49e-08, "vibrations_part_at_300_k_w_per_m_k": 0.55, "total_by_temperature_w_per_m_k": {"100 K": 1.85, "150 K": 2.62, "200 K": 3.37, "250 K": 4.12, "300 K": 4.89, "400 K": 6.46, "500 K": 8.07, "600 K": 9.71}}, "thermopower": {"method": "The same Kubo–Greenwood sums, in r²SCAN without spin, by our plane-wave PAW DFT code.", "known_error": "It isn't converged in the mesh or the broadening, and halving or doubling that flipped its sign in about a third of 270 alloys. In three papers' nine glasses, eight of them based on Ca or Ga, its sign was right, and its root-mean-square error was 4 µV/K, against 6 for guessing zero. It didn't follow their changes with composition.", "at_300_k_microvolt_per_k": -3.4, "its_standard_error_over_the_cells": 2.0, "at_other_broadenings_microvolt_per_k": {"0.05 eV": -5.8, "0.2 eV": -1.0}}, "density_of_states": {"method": "Our sums over the same levels, in r²SCAN without spin, by our plane-wave PAW DFT code, each broadened by exp(−x²/s²) with s = 0.15 eV, and counting both spins.", "known_error": "It wasn't checked against measurements. A measured Sommerfeld coefficient is larger than the bare one, by the electrons' coupling to vibrations and spins.", "at_the_fermi_level_per_ev_and_atom": 0.4, "bare_sommerfeld_coefficient_mj_per_k2_and_mole_of_atoms": 0.95, "by_depth_below_the_fermi_level_per_ev_and_atom": {"0.5 eV": 0.43, "1 eV": 0.48, "1.5 eV": 0.56, "2 eV": 0.62, "2.5 eV": 0.7, "3 eV": 0.76, "3.5 eV": 0.78, "4 eV": 0.76, "4.5 eV": 0.71, "5 eV": 0.58, "5.5 eV": 0.47, "6 eV": 0.37, "6.5 eV": 0.33, "7 eV": 0.28, "7.5 eV": 0.22, "8 eV": 0.19}}, "thermodynamics": {"method": "Our harmonic sums over the modes of cells 1 and 2, in r²SCAN without spin, by our plane-wave PAW DFT code, at constant volume and with no part for electrons or spins.", "known_error": "They weren't checked against measurements. They leave out anharmonicity, expansion, the glass transition and the configurational entropy.", "heat_capacity_j_per_g_k": {"100 K": 0.0972, "150 K": 0.126, "200 K": 0.146, "250 K": 0.161, "300 K": 0.172, "400 K": 0.186, "500 K": 0.194, "600 K": 0.198}, "vibrational_entropy_at_300_k_j_per_k_and_mole_of_atoms": 25.7, "zero_point_energy_mev_per_atom": 55.6}, "run_times": ["r²SCAN ground state and Kubo–Greenwood sums in our DFT code, 6 runs (100 atoms): 117 to 139 s each on 16 vCPUs (AMD EPYC).", "r²SCAN relaxation, perturbation theory and Allen–Feldman sums in our DFT code, 2 runs (100 atoms): 445 to 462 s each on 16 vCPUs (AMD EPYC)."]}